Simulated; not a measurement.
{"material": "amorphous Zn₅₈In₄₂ oxide", "nominal_atomic_percent": {"In": 19.0, "O": 54.75, "Zn": 26.24}, "how_its_cells_were_made": "The learned potential PET-MAD-S 1.6 cooled 6 melts of about 102 atoms (starting temperature 2800 to 3300 K) at 62 to 72 K/ps, with its pressure corrected to DFT's, to 45% of their starting temperature, and then to 300 K in a few ps. VASP, in r²SCAN+rVV10 without spin, then relaxed each glass's atoms and volume at 0 K. Springs kept the hot anions from pairing. So fast a quench leaves more disorder than a real glass has, and the composition may really crystallise or unmix.", "cell": "Number 3 of 6. One cell's values scatter about the glass's.", "atoms_in_the_cell": {"In": 20, "O": 57, "Zn": 27}, "structure": {"method": "A learned potential's quench, last relaxed in r²SCAN+rVV10 by our DFT code.", "cubic_cell_side_angstrom": 10.943, "positions_angstrom": {"In": [[10.65, 9.94, 6.05], [9.52, 1.09, 9.2], [1.52, 7.16, 5.6], [1.34, 2.13, 6.79], [5.8, 0.39, 4.33], [8.12, 1.06, 6.33], [5.74, 8.21, 10.14], [7.22, 3.82, 4.04], [4.07, 5.08, 5.77], [7.03, 3.38, 8.05], [10.84, 1.64, 3.84], [8.97, 10.09, 2.87], [10.82, 4.11, 9.65], [1.47, 9.68, 8.67], [0.07, 7.08, 0.15], [7.18, 1.26, 0.96], [7.93, 4.08, 0.46], [7.16, 6.89, 2.31], [4.78, 4.06, 1.89], [9.78, 4.34, 6.34]], "O": [[7.43, 7.83, 0.33], [4.26, 10.82, 3.02], [6.44, 9.72, 5.45], [1.66, 0.66, 4.23], [7.01, 10.7, 2.45], [5.39, 6.81, 6.14], [6.29, 1.32, 7.56], [5.07, 4.08, 7.49], [3.11, 2.86, 2.73], [2.87, 3.23, 6.0], [9.49, 0.14, 4.69], [6.39, 5.28, 1.23], [3.2, 8.74, 5.13], [9.66, 7.89, 9.64], [6.82, 2.81, 10.1], [8.51, 7.53, 6.6], [0.18, 3.56, 2.91], [1.33, 3.09, 0.17], [0.66, 2.42, 8.65], [3.51, 9.56, 8.0], [10.62, 2.6, 5.65], [10.28, 9.1, 1.31], [0.19, 10.87, 9.79], [4.37, 6.94, 9.31], [5.23, 4.36, 4.02], [0.39, 6.4, 2.09], [10.65, 5.86, 5.14], [10.2, 0.82, 2.02], [8.33, 5.52, 3.5], [8.89, 2.47, 7.72], [0.14, 8.52, 4.57], [9.52, 2.72, 10.63], [7.88, 2.87, 2.16], [1.74, 8.28, 10.21], [7.15, 1.87, 4.74], [6.18, 9.16, 8.38], [9.07, 10.49, 7.42], [7.02, 5.55, 8.78], [3.76, 1.39, 8.92], [10.09, 5.3, 8.09], [8.19, 0.07, 10.53], [4.23, 4.11, 10.56], [2.66, 5.9, 4.33], [4.75, 9.61, 0.26], [9.46, 5.44, 0.05], [4.2, 0.91, 5.66], [7.7, 4.41, 6.12], [5.31, 7.8, 2.95], [1.25, 5.67, 10.02], [2.25, 0.27, 0.57], [2.37, 8.64, 2.28], [0.55, 8.35, 7.26], [1.33, 0.04, 6.92], [2.78, 6.42, 7.12], [8.38, 8.2, 3.38], [3.19, 5.47, 1.76], [5.19, 1.96, 1.16]], "Zn": [[2.42, 6.75, 9.0], [9.24, 7.23, 4.77], [0.5, 8.2, 2.73], [8.26, 6.5, 9.86], [3.43, 7.05, 2.82], [0.38, 10.71, 0.79], [4.87, 2.34, 10.18], [5.07, 5.15, 9.21], [5.24, 8.29, 4.86], [8.81, 9.25, 10.74], [10.21, 5.27, 3.15], [10.72, 2.63, 1.22], [5.43, 9.55, 2.04], [2.88, 9.3, 0.5], [1.95, 4.52, 3.02], [5.11, 10.83, 8.38], [4.33, 7.84, 7.46], [3.14, 10.35, 6.23], [3.46, 1.2, 1.73], [7.08, 6.17, 6.84], [3.15, 2.03, 4.42], [4.43, 2.23, 7.14], [7.52, 9.17, 7.01], [2.59, 9.99, 3.66], [2.48, 4.65, 0.18], [10.04, 7.22, 7.84], [1.98, 1.61, 9.97]]}}, "density": {"method": "The volume that VASP's r²SCAN+rVV10 gave after the learned potential's quench.", "known_error": "It was 4% from the measured density (root mean square) in 45 oxide glasses and dense films.", "g_per_cm3": 6.3}, "thermal_conductivity": {"method": "Calculated by the harmonic theory of Allen and Feldman, in r²SCAN+rVV10 without spin, by our plane-wave PAW DFT code. That relaxed the cell's atoms again at its volume, to 0.003 eV/Å, and found its force constants by perturbation theory, at 500 eV and Γ. They were interpolated to 4×4×4 wavevectors, with the long-ranged forces of the Born charges. A mode's diffusivity sums its couplings to the others by the heat flux, and we gave that sum's delta function a Gaussian's standard deviation of 0.87 meV, which is four spacings of the lower half of the modes. The modes have Bose–Einstein statistics, and the structure is frozen at every temperature. Anharmonicity, the long free paths of sound waves, any electrons' heat and a film's interfaces are left out.", "known_error": "It usually reads low, and it failed its check on films. For about 55 bulk oxide glasses at room temperature, it gave a median 0.8 of the measured value, and 0.65 to 1.1 for eight in ten. About a quarter of those were measured as diffusivities, which we multiplied by our own heat capacities. For 19 oxide and nitride films the median was 0.8 too, but that range was 0.5 to 1.6, and it predicted the changes between one laboratory's films no better than assuming none. In–Zn and In–Ga–Zn oxides read 0.45 to 0.75, and no oxide of Hf or Zr could be checked. Other temperatures are nearly unchecked, and the cold values can be much lower still, as Si₃N₄'s was at 100 K.", "at_300_k_w_per_m_k": 0.793, "along_x_y_and_z_at_300_k_w_per_m_k": [0.778, 0.825, 0.777], "by_temperature_w_per_m_k": {"100 K": 0.484, "150 K": 0.613, "200 K": 0.698, "250 K": 0.755, "300 K": 0.793, "400 K": 0.839, "500 K": 0.864, "600 K": 0.878}}, "dielectric_response": {"method": "Perturbation theory in r²SCAN+rVV10 by our DFT code, on a shifted 2×2×2 mesh, with the ions' part from the harmonic modes at Γ. One soft mode can dominate that part in a cell.", "known_error": "These weren't themselves checked against measurements. In 356 oxide cells both constants were a median 2% above those of a method in VASP, whose static constant erred by about 25% against measured oxides. That one was 1.6 to 1.8 times too high for five of nine films with much La or Zr, and only 0.4 to 0.6 of the four highest measured constants, those of Nb₂O₅, SrTa₂O₆, LaLuO₃ and a bismuth borate.", "electronic_dielectric_constant": 4.59, "static_dielectric_constant": 16.2, "mean_born_charges_e": {"In": 3.21, "O": -2.13, "Zn": 2.12}}, "run_times": ["r²SCAN+rVV10 relaxation, perturbation theory with a field and Allen–Feldman sums in our DFT code (104 atoms): 753 s on 16 vCPUs (AMD EPYC)."]}